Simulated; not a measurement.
{"material": "amorphous Ge₂₀Sb₁₁Te₆₉", "family": "selector and phase-change alloys", "design": {"base": "Te", "second": "Ge", "second_percent": 20, "third": "Sb", "third_percent": 11, "fourth": null, "fourth_percent": 0}, "nominal_atomic_percent": {"Ge": 20.0, "Sb": 11.0, "Te": 69.0}, "method": "One cell of this glass, which learned potentials quenched from the melt and DFT then relaxed. One cell's values scatter about the glass's. The melts were cooled under a load, which was chosen to bring six trial glasses near their measured densities. So fast a quench leaves more disorder than a real glass has, and the composition may really crystallise or unmix. VASP then calculated the cells in r²SCAN+rVV10 at one k-point, without spin. A cell counts as relaxed if no force is over 0.15 eV/Å. A learned potential proposes how the ions follow a strain or a field, and directions in which it slides are pinned. That can leave one cell's modulus a fifth too high. The moduli are Voigt's averages, an upper bound. Neighbours are counted within 0.4 Å of the sum of their covalent radii but not across four-membered rings, and their means are over the atoms. The mean bond length averages each kind of bond's median. The formation energy is from the elements' crystals and molecules, whose runs had their own cutoff and k-meshes, with no correction. The electrons' responses are plain r²SCAN's. The spectrum is of independent electrons on a finer mesh, with the empty bands raised by HSE06's shift. Tauc's line is fitted where α is 100,000 to 400,000 per cm. The index is at 1550 nm, from that spectrum alone. The index leaves out the defects' absorption, below the Tauc gap or under 0.25 eV in r²SCAN. A nearly gapless cell's index can be a fifth from the others'.", "check_against_measurements": {"summary": "Against measurements on chalcogenide films and glasses, this method's mean error, and its root-mean-square error in a change, were: density 3% low and 4% (32 cases, and 1 with no value); Young's modulus 14% low and 20% (32 cases); index 7% high and 11% (18 cases); dielectric constant κ 4% high and 24% (8 cases, and 2 with no value); Tauc gap 22% low and 29% (27 cases). Over amorphous materials of all sorts, they were 1% high and 2% for 50 bond lengths, and 1% high and 13% for 53 coordination numbers. Between like materials the Tauc gap did no better than predicting no change. There were too few cases to judge dielectric constant κ. No formation energy or thermal conductivity was compared.", "properties": {"density": {"bar": "met", "least_change_taken_as_resolved": "10%"}, "Young's modulus": {"bar": "missed, with an error in a change of 20%, against a bar of 13% and 44% for predicting no change", "least_change_taken_as_resolved": "22%"}, "refractive index": {"bar": "missed, with an error in a change of 11%, against a bar of 3.5% and 22% for predicting no change", "least_change_taken_as_resolved": "13%"}, "mean bond length": {"bar": "missed, with an error in a change of 2.7% among films, against a bar of 2% and 22% for predicting no change", "least_change_taken_as_resolved": "4%"}, "mean coordination number": {"bar": "missed, with an error in a change of 13% (15% among films), against a bar of 10% and 69% for predicting no change", "least_change_taken_as_resolved": "17%"}}, "failed": {"Tauc gap, between like materials": "an error in a change of 29%, against a bar of 9% and 24% for predicting no change"}}, "atoms_in_the_cell": {"Ge": 20, "Sb": 12, "Te": 70}, "density_g_per_cm3": 5.453, "youngs_modulus_gpa": 18.219, "mean_coordination": 2.686, "mean_bond_length_angstrom": 2.761, "formation_energy_ev_per_atom": 0.049, "refractive_index": 4.392, "tauc_gap_ev": 0.649, "bulk_modulus_gpa": 15.383, "shear_modulus_gpa": 6.993, "electronic_dielectric_constant": 15.184, "hse06_gap_between_levels_at_gamma_ev": 0.954, "failures": [], "structure_from_the_learned_potential": {"cubic_cell_side_angstrom": 15.08, "positions_angstrom": {"Ge": [[8.627, 9.864, 7.006], [7.526, 8.447, 0.192], [14.484, 14.959, 3.429], [12.742, 9.709, 0.342], [0.427, 0.358, 9.14], [3.605, 1.515, 7.989], [8.199, 1.546, 14.346], [3.361, 12.468, 12.327], [5.643, 14.535, 2.129], [0.665, 2.543, 5.878], [12.667, 7.388, 12.385], [8.065, 12.753, 6.038], [11.1, 14.709, 9.5], [6.186, 11.409, 4.971], [13.27, 4.341, 11.072], [7.963, 5.334, 14.788], [13.868, 6.451, 14.379], [11.703, 3.551, 0.436], [7.564, 0.001, 3.586], [4.327, 5.774, 9.647]], "Sb": [[5.667, 11.388, 14.88], [2.414, 13.995, 5.666], [6.9, 3.758, 7.903], [11.61, 7.76, 5.401], [1.776, 14.871, 0.624], [5.963, 7.491, 5.993], [13.354, 10.096, 8.077], [0.979, 8.04, 5.828], [4.341, 6.429, 13.514], [15.011, 11.724, 12.987], [10.209, 2.239, 6.521], [13.371, 11.051, 3.976]], "Te": [[14.441, 8.506, 10.879], [8.906, 12.888, 3.444], [1.176, 13.132, 2.824], [13.433, 7.247, 7.482], [8.912, 12.873, 9.417], [4.749, 12.163, 2.834], [2.953, 14.13, 8.557], [13.04, 2.178, 9.594], [6.326, 14.3, 14.679], [1.201, 5.067, 4.812], [0.355, 5.867, 10.536], [13.284, 13.095, 9.419], [13.525, 12.161, 0.529], [1.638, 11.719, 10.567], [9.525, 7.296, 7.485], [3.362, 4.351, 11.586], [8.43, 6.676, 1.883], [11.177, 5.856, 10.923], [12.735, 3.544, 7.006], [0.023, 8.56, 0.115], [8.547, 2.246, 2.682], [14.148, 8.346, 3.747], [11.374, 13.424, 14.03], [6.277, 2.704, 12.723], [0.532, 10.903, 6.523], [6.347, 10.064, 8.468], [3.034, 8.682, 12.334], [5.712, 1.649, 9.433], [4.428, 6.652, 3.755], [3.074, 8.062, 9.655], [3.791, 1.265, 1.989], [4.98, 8.629, 0.592], [9.335, 2.812, 9.1], [2.453, 6.229, 0.55], [6.481, 3.564, 3.965], [9.686, 10.23, 9.647], [8.457, 10.826, 0.186], [3.408, 1.64, 5.352], [11.094, 9.192, 13.432], [11.815, 6.213, 0.814], [7.559, 9.287, 4.247], [1.265, 0.909, 11.728], [13.241, 2.913, 13.344], [11.223, 9.756, 2.443], [11.712, 4.922, 4.456], [0.551, 4.513, 14.478], [11.463, 10.909, 6.067], [1.429, 2.894, 8.523], [14.376, 14.55, 13.075], [14.767, 14.715, 6.086], [5.815, 3.904, 0.083], [3.8, 15.065, 12.618], [6.895, 0.15, 6.064], [11.286, 0.4, 0.92], [4.347, 10.158, 6.492], [2.525, 11.791, 14.698], [0.136, 1.866, 1.927], [8.151, 5.515, 5.494], [7.739, 7.213, 12.971], [5.664, 11.231, 11.931], [11.111, 14.694, 6.805], [3.938, 5.263, 7.135], [12.448, 11.346, 11.472], [6.923, 5.889, 9.757], [9.838, 0.421, 12.461], [7.796, 13.451, 11.932], [9.72, 3.769, 13.716], [11.908, 14.437, 3.373], [14.142, 5.003, 3.074], [2.85, 8.909, 3.687]]}}, "structure_relaxed_by_dft": {"cubic_cell_side_angstrom": 15.336, "positions_angstrom": {"Ge": [[8.481, 9.485, 7.421], [7.672, 8.563, 0.266], [14.79, 15.103, 3.297], [12.916, 9.873, 0.322], [0.535, 0.336, 9.267], [3.609, 1.66, 8.192], [7.919, 1.584, 13.769], [3.573, 12.498, 12.618], [5.853, 14.746, 2.255], [0.741, 2.809, 6.0], [12.892, 7.525, 12.629], [8.334, 13.282, 6.305], [11.21, 14.961, 9.577], [6.423, 11.713, 5.299], [13.327, 4.401, 11.186], [7.964, 5.356, 15.011], [14.099, 6.547, 14.618], [11.887, 3.459, 0.225], [7.75, 0.076, 3.676], [4.469, 6.203, 10.018]], "Sb": [[5.833, 11.632, 15.312], [2.68, 14.69, 5.354], [6.944, 3.856, 8.113], [11.77, 7.842, 5.41], [1.964, 14.869, 0.601], [6.01, 7.405, 6.308], [13.505, 10.375, 8.092], [0.82, 8.097, 6.017], [4.297, 6.91, 14.079], [0.067, 11.942, 13.049], [10.336, 2.409, 6.579], [13.678, 11.123, 4.026]], "Te": [[14.556, 8.583, 10.91], [9.07, 13.201, 3.684], [1.16, 13.166, 2.752], [13.488, 7.47, 7.602], [8.953, 13.093, 9.438], [5.005, 12.349, 3.074], [2.964, 14.46, 8.318], [13.166, 2.293, 9.658], [6.77, 14.562, 15.093], [1.201, 5.195, 4.652], [0.118, 5.891, 10.599], [13.4, 13.338, 9.506], [13.834, 12.336, 0.379], [1.901, 11.952, 10.726], [9.697, 7.191, 7.677], [3.352, 4.649, 11.858], [8.548, 6.692, 1.85], [11.289, 5.999, 11.259], [12.849, 3.71, 7.071], [15.253, 8.68, 0.229], [8.818, 2.231, 2.674], [14.326, 8.367, 3.852], [11.854, 13.594, 14.164], [5.612, 3.115, 12.729], [0.481, 11.006, 6.526], [6.332, 10.087, 8.784], [2.315, 8.452, 12.869], [5.69, 1.731, 9.705], [4.629, 6.846, 3.897], [3.512, 8.622, 10.365], [3.811, 1.036, 2.211], [5.12, 8.9, 0.809], [9.414, 2.919, 9.182], [2.407, 6.402, 0.813], [6.717, 3.72, 3.693], [10.142, 10.558, 9.236], [8.583, 10.965, 0.449], [3.522, 2.172, 5.595], [11.312, 9.358, 13.648], [12.007, 6.125, 0.738], [8.12, 9.676, 4.801], [1.634, 0.738, 11.855], [13.581, 3.041, 13.455], [11.423, 9.897, 2.433], [11.95, 5.046, 4.447], [0.603, 4.692, 14.788], [11.712, 11.154, 6.035], [1.405, 2.967, 8.762], [14.829, 14.782, 13.173], [15.264, 15.064, 5.922], [5.803, 3.942, 0.081], [4.083, 15.081, 12.941], [6.978, 0.3, 6.134], [11.342, 0.172, 0.954], [4.507, 10.134, 6.573], [2.525, 11.844, 14.952], [0.223, 1.681, 1.769], [8.196, 5.435, 5.55], [7.778, 7.335, 13.277], [5.857, 11.208, 12.423], [11.255, 15.103, 6.889], [3.915, 5.701, 7.49], [12.688, 11.578, 11.599], [7.071, 5.933, 10.051], [9.952, 0.385, 12.564], [8.159, 13.466, 12.166], [9.652, 3.669, 13.898], [12.221, 14.48, 3.313], [14.318, 4.958, 2.964], [2.936, 9.039, 4.002]]}}, "run_times": ["melt and quench on a learned NEP in LAMMPS, and an anneal on PET-MAD-S 1.6, 6 runs (98 to 102 atoms): 685 to 958 s each on 4 vCPUs (AMD EPYC, Intel Xeon).", "r²SCAN+rVV10 relaxation in VASP, 6 runs (98 to 102 atoms): 1,053 to 2,150 s each on 16 vCPUs (AMD EPYC, Intel Xeon).", "r²SCAN response to a field in VASP, with no result, 3 runs: 91 to 5,449 s each on 16 vCPUs (AMD EPYC, Intel Xeon).", "r²SCAN+rVV10 elastic constants in VASP, 6 runs (98 to 102 atoms): 870 to 1,681 s each on 16 vCPUs (AMD EPYC, Intel Xeon).", "HSE06 levels in VASP, 4 runs (98 to 102 atoms): 227 to 277 s each on 16 vCPUs (AMD EPYC, Intel Xeon).", "r²SCAN optical spectrum in VASP, 4 runs (98 to 102 atoms): 675 to 1,144 s each on 16 vCPUs (AMD EPYC, Intel Xeon).", "r²SCAN response to a field in VASP (102 atoms): 3,521 s on 16 vCPUs (AMD EPYC).", "r²SCAN+rVV10 force constants in VASP (102 atoms): 521 s on 16 vCPUs (Intel Xeon)."]}